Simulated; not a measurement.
{"formula": "Ba4Pd3", "space_group": "I-43d", "property": "orbital make-up of the electronic states", "method": {"name": "r²SCAN, with Löwdin's projections of the states", "program": "our DFT code", "known_error": "In our tests on 61 crystals, our DFT code and VASP agreed within 0.05 eV on a centre and 1 point on a share nine times in ten, but another choice of orbitals often changes a share by 10 to 60% of itself, and typically moves a centre by 0.1 eV, or by 0.3 for an early metal's d and 0.7 for a metal's p."}, "notes": ["Our DFT code projects the states on free atoms' orbitals, made orthogonal by Löwdin's method, and our own script averages over energy, so counts and shares are approximate.", "A shell's centre is the mean energy of the middle 80% of its filled states, over all its element's atoms, and its marks are the means around their 10% and 90% points. Its count includes its share of the bonds, so a formally empty shell has one too.", "Energies are from the Fermi level, and states are counted down to −12 eV, or −17 for Ba 5p. A shell may have gaps between its marks, so its centre is a mean and needn't be a level. Weight in a distant band can pull a mark far out, and the centre too.", "Densities of states are of both spins, and are converged to about 5%, except beside narrow peaks and in dips. Those at the Fermi level are averaged over about 0.1 eV, so beside a steep edge they take in its tail.", "The rest of the states lies in shells that aren't named, such as most elements' outer s, or in no orbital, as between the atoms. Most metals' empty p shells aren't projected on, so their neighbours' counts and shares take in part of that weight.", "The empty d shell of Ba is projected on for the shares, and not for the counts.", "The d shell of Ba is wide enough to take in part of the neighbours' states, so its weight at the Fermi level can be too high.", "These states are calculated without spin–orbit coupling, which would split Ba 5p."], "values": {"filled_shells": {"Ba 5p": {"electrons_per_atom": 6.0, "centre_eV": -14.09, "lower_mark_eV": -14.4, "upper_mark_eV": -13.8}, "Pd 4d": {"electrons_per_atom": 9.7, "centre_eV": -2.66, "lower_mark_eV": -3.0, "upper_mark_eV": -2.4}}, "states_at_the_fermi_level_per_eV_per_atom": 0.41, "mean_states_per_eV_per_atom_in_ranges_from_the_fermi_level": {"−1.5 to 0 eV": 0.28, "−0.3 to 0 eV": 0.58, "0 to 0.3 eV": 0.63, "0 to 1.5 eV": 0.91}, "shares_at_the_fermi_level_percent": {"Ba 5d": 67, "Pd 4d": 5, "the rest": 28}, "states_at_the_fermi_level_per_eV_per_atom_of_its_element": {"Ba 5d": 0.48, "Pd 4d": 0.044}}, "structure": {"cell": {"a": 9.816}, "sites": [["Ba", "16c", 0.0613, 0.0613, 0.0613], ["Pd", "12a", 0.375, 0, 0.25]], "relaxed_in": "r²SCAN", "starting_structure": "a calculated one from the Open Quantum Materials Database"}, "ground_state": {"method": "r²SCAN", "program": "our DFT code", "energy_above_hull_meV_per_atom": 19, "magnetic_order": "none"}, "notes_on_the_results": {"notes": ["Within 1.5 eV of the Fermi level the density of states, per eV and atom and averaged over about 0.1 eV, is highest (1.65) at +1.35 eV. Unaveraged, it is under 0.002, as in a gap or a very light band, from about −1.07 to −0.52 eV."]}, "run_times": {"this_property": ["Our DFT code, r²SCAN single point with density of states, 2 runs (14 atoms, 5×5×5 k-mesh, 10×10×10 k-mesh for the density of states): 37 to 45 s each on 16 vCPUs (AMD EPYC).", "Of these, the runs added for the analysis of the shells (methods run: r²SCAN) used 9.9 vCPU-minutes.", "Of these, the runs added for the analysis of the Fermi level (methods run: r²SCAN) used 12 vCPU-minutes.", "A calculation may also rest on runs that weren't added for it."]}}